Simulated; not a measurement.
{"title": "HCl replacing H on (*Si)₃CH, on 4H-SiC(000-1), with one H on each top C atom", "sort": "exchange of an end group", "process": "chemical etching, by neutral molecules or atoms in a vacuum, with no ions, light or solvent", "equation": "(*Si)₃CH + HCl(g) → (*Si)₃CCl + H₂(g)", "notation": "A star marks an atom that is bound to the rest of the solid, a dot a dangling bond, and (g) one molecule or atom in the gas.", "surface": "4H-SiC(000-1), with one H on each top C atom.", "molecules": ["HCl, hydrogen chloride"], "series": [{"series": "A molecule breaks one of a surface atom's bonds (the proton's relay: none; the surface: 4H-SiC(000-1), with one H on each top C atom; the site: 1; the bond: to H; the atom's end groups: H; the atom's bonds to the solid: 3)", "what_changes": "the etchant", "here": "HCl"}, {"series": "A molecule breaks one of a surface atom's bonds (the etchant: HCl; the proton's relay: none; the atom's end groups: H; the atom's bonds to the solid: 3; the kind of bond: an end group's)", "what_changes": "the surface and its site", "here": "4H-SiC(000-1), with one H on each top C atom; site 1; (*Si)₃CH; bond to H"}], "method": {"slab": "The slab was cut from the bulk crystal, with 4 bilayers and an H-capped back. The lowest bilayer and its H are held. For this record DFT relaxed all but the 36 held atoms of the slab's 120 (Si₄₈C₄₈H₂₄), in a periodic cell of 10.65 by 10.65 Å at 120° (0.98 nm²) that is 27.5 Å high. The cell's sides and the held atoms' places were set beforehand, with our DFT code, another plane-wave PAW code.", "dft": "Plane-wave PAW DFT in VASP 6.6.1, with a cutoff of 500 eV, the Γ point alone, Gaussian smearing of 0.01 eV and a dipole correction. Each gas is one molecule in a box, at the same cutoff. The PAW datasets are VASP's C_GW_new, Cl_h, H_GW and Si, whose projectors are applied in real space on slabs. Structures were converged on r²SCAN+rVV10's own forces, to 0.03 eV/Å unless a doubt says otherwise, by our optimiser, in which a learned potential only chooses the next point. Each energy is then a single point from a fresh start, with its total moment held at a whole number. Where a closed shell on a slab had orbitals that polarise easily, or a narrow gap, a start with opposed moments was tried too, and a triplet if that won, if the gap was narrow or, in r²SCAN+rVV10, if one atom had filled and empty levels close together. A molecule with a small gap was tried at other total moments. Other methods began from r²SCAN+rVV10's moments, and on a slab kept an open shell's total. The lowest state is given, and that search can miss a lower one. The values in HSE06-D3(BJ), rev-vdW-DF2 and RPBE are such single points on r²SCAN+rVV10's structures, and not those methods' own minima or saddles. RPBE has no dispersion term, so can put a state that dispersion binds, as it does a large adsorbed molecule, far too high. Short launches in RPBE start each run, seed its spins, and print the charges of r²SCAN+rVV10's orbitals, which they then hold still. Their energies and forces, of which VASP can warn, aren't used. HSE06's exact exchange is on VASP's coarser grid (PRECFOCK = Fast), which by an estimate puts about 1% of such cases off by 0.02 to 0.05 eV, or over 10% of a small value.", "search": "Paths were searched with the potential PET-MAD (PET-MAD-S 1.6, learned from r²SCAN without spin), with D3(BJ) added. From 1 choice of reacting atoms it relaxed 333 poses with the bonds half made, tried to climb from 49 of them to saddles, and drove the bonds from 78 other starts, and found 1 path. One of the lowest paths was then tried in DFT. Each saddle has a negative curvature in DFT, and was followed down on both sides. A lower path, or another reaction altogether, may exist. Any barrier between the gas and the path's start wasn't searched for in DFT. Beside those counts, a second search from 40 new starts, with another learned potential, offered DFT no further path. The lowest product was also sought by a second search, from new starts.", "clusters": "A value “on a cluster” is the slab's in HSE06-D3(BJ), plus the named method's less HSE06-D3(BJ)'s on CH11ClSi3, which is cut from each structure around the reacting atoms, with H on its 9 cut bonds. A gas is its own cluster. Those runs are PySCF's, all-electron and scalar-relativistic (X2C), with density fitting and no counterpoise correction. The functionals are in x2c-TZVPPall with added diffuse functions, and the VV10 and rVV10 terms are evaluated on densities that were converged without them. CCSD(T) is on restricted Hartree–Fock orbitals in x2c-TZVPPall, with a frozen core, and without the empty natural orbitals that MP2 and HSE06 hardly fill. MP2 adds those orbitals and the step to x2c-QZVPPall with diffuse functions, without extrapolating. Whatever the cluster leaves out, such as most of a molecule's binding by dispersion, stays the hybrid's. As a test of the cut, the change from r²SCAN+rVV10 to HSE06-D3(BJ) in the barrier differs by 0.05 eV between cluster and slab, or 1% of that value. In six steps of deposition, ωB97M-V's values on a cluster lay a mean 0.07 eV (6%) from its values on the whole slab in our DFT code, mostly binding more, and 0.19 eV (25%) for one adsorption.", "zero_point_terms": "They are harmonic, from the vibrations of 7 atoms at and around the reacting bonds, with all the others held. DFT's are from central differences of 0.03 Å, which soften the turning of an X–H, so that a free H₂'s or HF's reads up to about 200i cm⁻¹. "}, "known_errors": ["Where 17 saddles from the same search were set against experiments, mostly for small molecules on silicon and metals, r²SCAN+rVV10's energy from the gas was off by 0.38 eV on average (70% of their mean size), and too low in 16. Against seven measured activation energies of eliminations from silanes, halodisilanes and germanes in the gas, r²SCAN+rVV10 with zero-point terms was off by 0.18 eV on average (8%), and missed our mark on the changes between like reactions (0.28 eV off, or about 100% of their mean size). On those molecules ωB97M-V (7%) and CCSD(T) (5%) met our marks. The highest step of one atom's removal didn't predict the measured activation energies of eight whole etches of Si and SiO₂, and missed our mark. Three of those, all by halogens or their atoms, had a stage for which no path to a stable product was found, and the other five were off by 0.8 eV on average (about 80%). These checks, and any counts of repeated searches, are from calculations in our DFT code, another code. The quickest 26 of 28 steps that were searched afresh in both codes had the same sort of outcome, though in one a search found only a part of the path. Their r²SCAN+rVV10 barriers and other energies differed by a mean 0.018 eV (under 2%), and by at most 0.05 eV but for two reaction energies (0.13 and 0.28 eV), whose searches probably found different products. The other 2 weren't compared.", "In a random 44 steps with a whole barrier, a harder search from another seed moved that by a mean 0.04 eV (3%), and lowered no highest saddle by over 0.05 eV, but in two it found only a barrier 0.3 or 0.5 eV (5 or 48%) higher. Of eight with a partial or stray path, it lowered one by 1.05 eV (75% of those barriers' mean). Of 11 with no barrier, it gave a saddle in one. ", "Energies are electronic ones, extrapolated to no smearing, with no zero-point, thermal or entropy terms and no spin–orbit coupling. They hold for this slab and coverage, and the slab's size wasn't varied for this case."], "reacting_bonds": {"mechanism_searched": "The reacting C atom gains Cl, and the H atom from which it parts gains H.", "site_and_mechanism": "directly", "bonds_to_form": ["C85–Cl121", "H109–H122"], "bonds_to_break": ["Cl121–H122", "C85–H109"]}, "outcome": "One saddle was found on the path.", "values": [{"quantity": "barrier", "definition": "The energy of the saddle less that of the path's start.", "eV": {"r²SCAN+rVV10": 3.48, "CCSD(T) on a cluster": null, "HSE06-D3(BJ)": 3.78, "rev-vdW-DF2": 3.21, "RPBE": 3.47, "ωB97M-V on a cluster": 4.02}, "agreement": "The slab's 3 methods with dispersion span 0.57 eV, or 16% of r²SCAN+rVV10's value.", "zero_point_term_to_add_eV": {"r²SCAN+rVV10": -0.15}}, {"quantity": "saddle's energy from the gas", "definition": "The energy of the saddle less that of the reactants apart. It's negative where the saddle lies below the gas's level.", "eV": {"r²SCAN+rVV10": 3.3, "CCSD(T) on a cluster": null, "HSE06-D3(BJ)": 3.55, "rev-vdW-DF2": 3.05, "RPBE": 3.53, "ωB97M-V on a cluster": 3.82}, "agreement": "The slab's 3 methods with dispersion agree on the sign, and span 0.50 eV, or 15% of r²SCAN+rVV10's value. RPBE, without dispersion, has the same sign as r²SCAN+rVV10.", "zero_point_term_to_add_eV": {"r²SCAN+rVV10": -0.13}}, {"quantity": "reverse barrier", "definition": "The energy of the saddle less that of the path's end.", "eV": {"r²SCAN+rVV10": 2.67, "CCSD(T) on a cluster": null, "HSE06-D3(BJ)": 2.92, "rev-vdW-DF2": 2.55, "RPBE": 2.56, "ωB97M-V on a cluster": 3.2}, "agreement": "The slab's 3 methods with dispersion span 0.37 eV, or 14% of r²SCAN+rVV10's value.", "zero_point_term_to_add_eV": {"r²SCAN+rVV10": 0.01}}, {"quantity": "largest rise", "definition": "Each method's own largest rise from one state to a later one, between the reactants and the products, among the states that it calculated. In r²SCAN+rVV10 it's from the path's start to the saddle.", "eV": {"r²SCAN+rVV10": 3.48, "CCSD(T) on a cluster": null, "HSE06-D3(BJ)": 3.78, "rev-vdW-DF2": 3.21, "RPBE": 3.53, "ωB97M-V on a cluster": 4.02}, "agreement": "The slab's 3 methods with dispersion span 0.57 eV, or 16% of r²SCAN+rVV10's value.", "zero_point_term_to_add_eV": {"r²SCAN+rVV10": -0.15}}, {"quantity": "adsorption energy", "definition": "The energy of the path's start less that of the reactants apart. It's negative where the gas binds, before it reacts. Only places near the reacting sites were searched.", "eV": {"r²SCAN+rVV10": -0.18, "CCSD(T) on a cluster": -0.2, "HSE06-D3(BJ)": -0.22, "rev-vdW-DF2": -0.17, "RPBE": 0.07, "ωB97M-V on a cluster": -0.2}, "agreement": "The slab's 3 methods with dispersion agree on the sign, and span 0.05 eV, or 28% of r²SCAN+rVV10's value. RPBE, without dispersion, has the opposite sign to r²SCAN+rVV10.", "zero_point_term_to_add_eV": {"r²SCAN+rVV10": 0.02}}, {"quantity": "reaction energy", "definition": "The energy of the products apart less that of the reactants apart. It's negative where the step releases energy. The surface after was relaxed from this path's end, and may not be in its lowest form.", "eV": {"r²SCAN+rVV10": 0.68, "CCSD(T) on a cluster": 0.67, "HSE06-D3(BJ)": 0.7, "rev-vdW-DF2": 0.55, "RPBE": 0.96, "ωB97M-V on a cluster": 0.69}, "agreement": "The slab's 3 methods with dispersion agree on the sign, and span 0.15 eV, or 22% of r²SCAN+rVV10's value. RPBE, without dispersion, has the same sign as r²SCAN+rVV10.", "zero_point_term_to_add_eV": {"r²SCAN+rVV10": -0.16}}, {"quantity": "reaction energy before anything leaves", "definition": "The energy of the path's end less that of the reactants apart.", "eV": {"r²SCAN+rVV10": 0.63, "CCSD(T) on a cluster": 0.61, "HSE06-D3(BJ)": 0.63, "rev-vdW-DF2": 0.49, "RPBE": 0.97, "ωB97M-V on a cluster": 0.62}, "agreement": "The slab's 3 methods with dispersion agree on the sign, and span 0.14 eV, or 22% of r²SCAN+rVV10's value. RPBE, without dispersion, has the same sign as r²SCAN+rVV10.", "zero_point_term_to_add_eV": {"r²SCAN+rVV10": -0.14}}, {"quantity": "desorption energy of what leaves", "definition": "The energy of the products apart less that of the path's end. It includes the surface's relaxation afterwards, and no barrier to it was searched for.", "eV": {"r²SCAN+rVV10": 0.05, "CCSD(T) on a cluster": 0.07, "HSE06-D3(BJ)": 0.08, "rev-vdW-DF2": 0.05, "RPBE": -0.02, "ωB97M-V on a cluster": 0.07}, "agreement": "The slab's 3 methods with dispersion agree on the sign, and span 0.03 eV.", "zero_point_term_to_add_eV": {"r²SCAN+rVV10": -0.02}}], "rate_constants": {"about": "log₁₀ of rates in s⁻¹ over one saddle at one site, by harmonic transition-state theory. Each takes its method's energies, and r²SCAN+rVV10's quantum vibrations of the atoms that the zero-point terms cover, with those under 50 cm⁻¹ raised to that. The spread is that of the methods with dispersion. It isn't the whole error, since tunnelling, other paths, anharmonic motion and the other atoms' entropy are left out. None is given where a barrier is too low for the theory, or from a molecule that the method binds by under 3kT. They haven't been checked against measurements, and aren't rates of growth or etching.", "tables": [{"of": "From the gas over the saddle. It's for a free site and an ideal gas at 1 Torr, and holds while adsorbed molecules mostly desorb again. None is given where they would mostly fill the site.", "rates": [{"celsius": 25, "log10_per_second": {"r²SCAN+rVV10": -50.2, "HSE06-D3(BJ)": -54.4, "rev-vdW-DF2": -45.8, "RPBE": -54.1, "ωB97M-V on a cluster": -58.9}, "spread_in_decades": 13.1}, {"celsius": 250, "log10_per_second": {"r²SCAN+rVV10": -26.8, "HSE06-D3(BJ)": -29.2, "rev-vdW-DF2": -24.3, "RPBE": -29.0, "ωB97M-V on a cluster": -31.8}, "spread_in_decades": 7.5}, {"celsius": 600, "log10_per_second": {"r²SCAN+rVV10": -14.1, "HSE06-D3(BJ)": -15.5, "rev-vdW-DF2": -12.6, "RPBE": -15.4, "ωB97M-V on a cluster": -17.1}, "spread_in_decades": 4.5}]}, {"of": "From the path's start over the saddle. The molecule can desorb instead, so this doesn't rank gases by how readily they react.", "rates": [{"celsius": 25, "log10_per_second": {"r²SCAN+rVV10": -44.1, "HSE06-D3(BJ)": -49.0, "rev-vdW-DF2": -39.5, "RPBE": null, "ωB97M-V on a cluster": -53.1}, "spread_in_decades": 13.6}, {"celsius": 250, "log10_per_second": {"r²SCAN+rVV10": -19.7, "HSE06-D3(BJ)": -22.5, "rev-vdW-DF2": -17.1, "RPBE": null, "ωB97M-V on a cluster": -24.9}, "spread_in_decades": 7.8}]}]}, "notes": ["A separate search over sites and conformers found no product of this equation alone that lies more than 0.05 eV below this path's.", "CCSD(T) on a cluster gave no energy for the saddle. Its T₁ diagnostic of 0.049 is too large for one reference to be trusted."], "states": {"about": "All of these are r²SCAN+rVV10's, unless a key names another method. An atom's number is its place in the cell, and a bonded neighbour is any atom within about 1.3 times the sum of the covalent radii, which at a saddle can be a mere contact. Energies count from the surface before the step, with any arriving gas far away. An imaginary wavenumber is from DFT's curvature along a direction that the optimiser's model gave, so its size is roughly a lower limit. Stiff vibrations are the harmonic ones above 1300 cm⁻¹, of the atoms around the reacting bonds alone. A slab's gap and edges are those of the whole thin slab at its k-points, surface states and underside included, so they aren't the material's own. Where a molecule has no bound empty level, its LUMO is a state of its box. The dipole is the whole cell's, and is positive where its positive end is on top. Bader's charges are from VASP's smooth valence density, in basins that critic2 found, and in tests lay up to 0.23 e from those of our DFT code (about 6% of Si's, and 10% of H's). ", "in_order": [{"state": "the surface before the step", "is": "a minimum", "lengths_Å": {"C85–H109": 1.1}, "stiff_vibrations_per_cm": [2985], "bonded_neighbours_Å": {"C85": "H109 1.10, Si82 1.87, Si73 1.87, Si83 1.87", "H109": "C85 1.10"}, "bader_charges_e": {"C85": -2.11, "H109": 0.02}, "gap_eV": {"r²SCAN+rVV10": 2.93, "HSE06-D3(BJ)": 3.52}, "band_edges_from_the_vacuum_eV": {"r²SCAN+rVV10": {"highest_filled": -4.09, "lowest_empty": -1.16}, "HSE06-D3(BJ)": {"highest_filled": -4.45, "lowest_empty": -0.93}}, "dipole_e_Å": 1.14}, {"state": "the arriving gas", "is": "a molecule of HCl", "lengths_Å": {"Cl121–H122": 1.28}, "stiff_vibrations_per_cm": [2979], "bonded_neighbours_Å": {"Cl121": "H122 1.28", "H122": "Cl121 1.28"}, "bader_charges_e": {"Cl121": -0.3, "H122": 0.3}, "homo_lumo_gap_eV": {"r²SCAN+rVV10": 7.79, "HSE06-D3(BJ)": 8.3}}, {"state": "the path's start", "is": "a minimum", "energy_eV": -0.18, "lengths_Å": {"C85–Cl121": 3.96, "H109–H122": 2.08, "Cl121–H122": 1.28, "C85–H109": 1.1}, "stiff_vibrations_per_cm": [2879, 2987], "bonded_neighbours_Å": {"C85": "H109 1.10, Si83 1.88, Si73 1.88, Si82 1.88", "H109": "C85 1.10", "Cl121": "H122 1.28", "H122": "Cl121 1.28"}, "bader_charges_e": {"C85": -2.1, "H109": 0.01, "Cl121": -0.34, "H122": 0.32, "sum over the atoms from the gas": -0.02}, "gap_eV": {"r²SCAN+rVV10": 2.93, "HSE06-D3(BJ)": 3.52}, "dipole_e_Å": 0.9}, {"state": "the saddle", "is": "a saddle", "energy_eV": 3.3, "lengths_Å": {"C85–Cl121": 3.29, "H109–H122": 0.79, "Cl121–H122": 1.97, "C85–H109": 2.26}, "angles_deg": {"H122–Cl121–C85": 46, "H109–C85–Cl121": 56, "Cl121–H122–H109": 170, "C85–H109–H122": 89}, "imaginary_wavenumber_per_cm": 759, "stiff_vibrations_per_cm": [3376], "bonded_neighbours_Å": {"C85": "Si82 1.85, Si83 1.85, Si73 1.86", "H109": "H122 0.79", "Cl121": "none", "H122": "H109 0.79"}, "bader_charges_e": {"C85": -1.92, "H109": -0.18, "Cl121": -0.64, "H122": 0.19}, "gap_eV": {"r²SCAN+rVV10": 0.5, "HSE06-D3(BJ)": 1.08}, "dipole_e_Å": 0.1}, {"state": "the path's end", "is": "a minimum", "energy_eV": 0.63, "lengths_Å": {"C85–Cl121": 1.84, "H109–H122": 0.75, "Cl121–H122": 3.39, "C85–H109": 5.09}, "stiff_vibrations_per_cm": [4355], "bonded_neighbours_Å": {"C85": "Cl121 1.84, Si82 1.89, Si83 1.89, Si73 1.89", "H109": "H122 0.75", "Cl121": "C85 1.84", "H122": "H109 0.75"}, "bader_charges_e": {"C85": -1.84, "H109": -0.01, "Cl121": -0.34, "H122": 0.01}, "gap_eV": {"r²SCAN+rVV10": 2.86, "HSE06-D3(BJ)": 3.46}, "dipole_e_Å": 0.88}, {"state": "the surface after the step", "is": "a minimum", "lengths_Å": {"C85–Cl121": 1.84}, "bonded_neighbours_Å": {"C85": "Cl121 1.84, Si82 1.89, Si73 1.89, Si83 1.89", "Cl121": "C85 1.84"}, "bader_charges_e": {"C85": -1.84, "Cl121": -0.34}, "gap_eV": {"r²SCAN+rVV10": 2.86, "HSE06-D3(BJ)": 3.46}, "band_edges_from_the_vacuum_eV": {"r²SCAN+rVV10": {"highest_filled": -4.56, "lowest_empty": -1.7}, "HSE06-D3(BJ)": {"highest_filled": -4.94, "lowest_empty": -1.49}}, "dipole_e_Å": 0.88}, {"state": "the leaving gas", "is": "a molecule of H₂", "lengths_Å": {"H109–H122": 0.74}, "stiff_vibrations_per_cm": [4377], "bonded_neighbours_Å": {"H109": "H122 0.74", "H122": "H109 0.74"}, "bader_charges_e": {"H109": 0.03, "H122": -0.03}, "homo_lumo_gap_eV": {"r²SCAN+rVV10": 10.86, "HSE06-D3(BJ)": 11.46}}]}, "structures": {"about": "Positions in Å of the reacting groups and the atoms that hold them, with the vacuum along +z. The minima and saddles are r²SCAN+rVV10's. The slab is periodic in its plane, so two bonded atoms may be printed a cell apart.", "the path's start": "Si73 -0.88 4.61 15.04; Si82 -3.55 3.07 15.04; Si83 -3.55 6.15 15.04; C85 -2.66 4.61 15.64; H109 -2.69 4.57 16.74; Cl121 -1.77 6.16 19.17; H122 -1.82 6.05 17.90", "the saddle": "Si73 -0.83 4.63 15.07; Si82 -3.57 3.04 15.03; Si83 -3.57 6.20 15.07; C85 -2.66 4.61 15.39; H109 -3.24 3.67 17.36; Cl121 -1.89 5.87 18.32; H122 -2.87 4.27 17.73", "the path's end": "Si73 -0.87 4.61 15.03; Si82 -3.56 3.06 15.03; Si83 -3.56 6.17 15.03; C85 -2.66 4.61 15.61; H109 -4.53 1.34 19.02; Cl121 -2.67 4.61 17.45; H122 -4.17 1.99 18.98"}, "notes_on_the_results": {"doubts": ["It ends on a hexagonally stacked bilayer, which is one of this polytype's two sorts of terrace."]}, "run_times": ["search for the step's paths with the learned potential PET-MAD and D3(BJ), 2 runs (122 atoms): 8,281 to 11,563 s each on 16 vCPUs (AMD EPYC, Intel Xeon).", "starts for a second search with the learned potential PET-MAD and D3(BJ), 2 runs (122 atoms): 228 to 259 s each on 8 vCPUs (Intel Xeon).", "searches for saddles and their ends with a learned potential, and not DFT, 2 runs (122 atoms): 92 to 104 s each on one shared H100.", "search for the lowest product with the learned potential PET-MAD and D3(BJ) (122 atoms): 135 s on 16 vCPUs (AMD EPYC).", "first guesses at the step's saddles with the learned potential PET-MAD and D3(BJ) (122 atoms): 317 s on 16 vCPUs (AMD EPYC).", "relaxations with a learned potential, and not DFT (120 atoms): 15 s on one shared H100.", "checks of the proposed structures with the learned potential PET-MAD and D3(BJ) (122 atoms): 28 s on 8 vCPUs (AMD EPYC).", "single points of a molecule or a capped cluster in HSE06-D3(BJ), ωB97M-V, r²SCAN+rVV10, in a triple-zeta basis, in PySCF, 7 runs (2 to 16 atoms): 5 to 138 s each on 8 vCPUs (AMD EPYC, Intel Xeon).", "CCSD(T) of a molecule or a capped cluster in a triple-zeta basis, with MP2 in a quadruple-zeta one, in PySCF, 7 runs (2 to 16 atoms): 4 to 167 s each on 8 vCPUs (AMD EPYC, Intel Xeon)."]}